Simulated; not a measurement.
{"series": "Rh(C2H5)(CO)2*, on the clean faces of conductors", "what_changes": "the face", "about": "These values are gathered from the members' own records, and the series may have further members that aren't given here. A pair of members is compared in the methods that have both. The methods disagree on it if two put it in opposite orders, each by more than any stated margin, and it's otherwise too close to tell if one is within that margin. Signs are counted likewise. A percentage is null where the mean size is within the margin. Agreement between methods doesn't show that they're right.", "quantities": [{"quantity": "the energy of Rh(solid) + 4 CH4(g) + 2 H2O(g) → Rh(C2H5)(CO)2* + 7.5 H2(g), in eV", "methods_and_checks": ["Plane-wave PAW DFT. rev-vdW-DF2 made the structures and vibrations, from starts that learned potentials proposed, and r²SCAN+rVV10, optB88-vdW and RPBE are single points on those structures. optB88-vdW is close kin to rev-vdW-DF2, so their agreement shows little, and RPBE has no dispersion, so it binds large fragments too weakly. A star marks what is adsorbed. Each fragment is alone in its cell on a clean face, where a film that grows is crowded and rough. Energies are electronic, with no zero-point energy unless they say so. Against 9 binding energies of H, O and small molecules on Ru, Rh and Ir, derived from measurements, the mean absolute error was 0.33 eV (29% of the mean size) in rev-vdW-DF2, 0.49 (43%) in r²SCAN+rVV10, 0.33 (29%) in optB88-vdW and 0.29 (25%) in RPBE. In rev-vdW-DF2, all of them were too strong. RPBE's error is mostly that of NH₃ and two alkanes, which it binds too weakly or not at all. In rev-vdW-DF2, 7 differences between them of over 0.2 eV (0.61 on average) were 25% off, and 100% had the right sign. So rev-vdW-DF2 missed our pass mark (0.2 eV and 25%, with differences under 50% off and 85% right in sign). Trends between faces are barely tested. No measured case had a halogen, a precursor or a large ligand, or was on Mo or a compound. In all 26 whole reactions that were checked against tabulated enthalpies (of metal halides, carbonyls and RuO₄), all four methods put the way from the gaseous precursor to the film too far uphill, by a mean 1.6 to 1.9 eV a molecule (47% to 57% of the mean size). Their spread doesn't show this error, and how it's shared among the steps is unknown."], "members": [{"member": "Rh(111)", "note": "It has a ligand that touches its Rh only by another atom than the usual C, which is 2.68 Å away.", "rev-vdW-DF2": 3.34, "r²SCAN+rVV10": 3.54, "optB88-vdW": 3.21, "RPBE": 4.94}, {"member": "RhAl(110)", "rev-vdW-DF2": 3.71, "r²SCAN+rVV10": 4.19, "optB88-vdW": 3.51, "RPBE": 4.98}], "agreement": {"margin": 0.05, "all methods but RPBE": {"on_each_member's_sign": {"agree": 2, "disagree": 0}, "on_each_pair's_order": {"agree": 1, "disagree": 0}}, "all methods": {"on_each_member's_sign": {"agree": 2, "disagree": 0}, "on_each_pair's_order": {"agree": 0, "disagree": 0, "too_close_to_tell": 1}}, "r²SCAN+rVV10 against rev-vdW-DF2": {"on_each_member's_sign": {"agree": 2, "disagree": 0}, "on_each_pair's_order": {"agree": 1, "disagree": 0}, "mean_difference": 0.34, "mean_absolute_difference_as_percent_of_the_mean_size": 9.6, "mean_absolute_difference_in_changes_between_members_as_percent_of_their_mean_size": 75.7}, "optB88-vdW against rev-vdW-DF2": {"on_each_member's_sign": {"agree": 2, "disagree": 0}, "on_each_pair's_order": {"agree": 1, "disagree": 0}, "mean_difference": -0.165, "mean_absolute_difference_as_percent_of_the_mean_size": 4.7, "mean_absolute_difference_in_changes_between_members_as_percent_of_their_mean_size": 18.9}, "RPBE against rev-vdW-DF2": {"on_each_member's_sign": {"agree": 2, "disagree": 0}, "on_each_pair's_order": {"agree": 0, "disagree": 0, "too_close_to_tell": 1}, "mean_difference": 1.44, "mean_absolute_difference_as_percent_of_the_mean_size": 40.7, "mean_absolute_difference_in_changes_between_members_as_percent_of_their_mean_size": 89.2}}}]}